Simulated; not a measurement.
{"formula": "Li4Mn3TaS8", "space_group": "R-3m", "property": "relaxed structure and formation energy", "method": {"name": "r²SCAN", "program": "dft", "known_error": "On magnetic metals in our tests, it missed measured formation enthalpies by 0.08 eV per atom and volumes by 2% on average. Its competing phases and elements may have used any of our builds. Put on one zero, their energies agreed within 0.13 meV per atom in nine of ten, but about one magnetic run in fifty ended in another state."}, "notes": ["A learned potential took the relaxation's first steps, and DFT finished it. No distortion of lower symmetry was looked for, except any that an order of spins or orbitals brings, so the crystal may be unstable against one.", "The values with spin–orbit coupling rest on a further run, with no atom moved and the spins started along c. All the others leave it out.", "The hull is built from a list of measured and predicted phases of these elements, in the same method. Most of those were relaxed by a learned potential and then loosely by DFT, which in a few left the potential's cell as it was.", "In our tests the cohesive energies of 22 transition metals missed by 0.4 eV per atom on average, and a compound carries its elements' errors in proportion.", "The states at the Fermi level are averaged over about 0.1 eV.", "A label such as Li1 counts that element's sites, in the structure's order.", "Our list of phases has no other structure of this formula, so none was compared.", "Without a U, r²SCAN can turn an insulating sulfide or selenide with moments into a metal, as r²SCAN did GaV₄S₈ in our tests, though most such metals had no gap in HSE06 either.", "r²SCAN can give a metal moments that are too large, or that the real one lacks, and can choose the wrong order."], "caution": "Some of these results are doubtful; see the notes after them.", "values": {"formation_energy_eV_per_atom": -1.231, "energy_above_hull_meV_per_atom": 35, "cohesive_energy_eV_per_atom": 4.21, "band_gap_eV": 0.0, "states_at_fermi_level_per_eV_per_atom": 0.34, "unenhanced_sommerfeld_coefficient_mJ_per_K2_per_mol_of_atoms": 0.81, "density_g_per_cm3": 3.86, "volume_Å3_per_atom": 16.95, "magnetic_order": "ferrimagnetic", "kind_of_order_is_decided_in_this_method": false, "net_moment_μB_per_formula_unit": 4.6, "formation_energy_with_spin_orbit_eV_per_atom": -1.23, "band_gap_with_spin_orbit_eV": 0.0, "states_at_fermi_level_with_spin_orbit_per_eV_per_atom": 0.34, "dimensions_of_bonding": 3, "is_polar": false, "nearest_neighbours_Å": {"Ta–S": 2.46, "Mn–S": 2.47, "Li–S": 2.58}, "neighbours": {"Li1": "6 S at 2.67 Å [LiS₆ octahedron]", "Li2": "6 S (4 at 2.58 and 2 at 2.68 Å) [LiS₆ octahedron, angles 85 to 95°]", "Mn": "6 S (2 at 2.47 and 4 at 2.56 Å) [MnS₆ octahedron, angles 86 to 94°]", "Ta": "6 S at 2.46 Å [TaS₆ octahedron]", "S1": "3 Mn at 2.47 Å and 3 Li at 2.68 Å", "S2": "1 Ta at 2.46 Å, 2 Mn at 2.56 Å and 3 Li (2 at 2.58 and 1 at 2.67 Å)"}, "shortest_distances_of_other_pairs_Å": {"Li–Li": 3.62, "Mn–Mn": 3.62, "Mn–Ta": 3.62, "Li–Mn": 3.65, "Li–Ta": 3.65}, "lowest_mixture_of_other_formulas": [{"formula": "Li3TaS4", "space_group": "I-43m", "share_of_atoms": 0.5, "formation_energy_eV_per_atom": -1.388, "structure_is_by_analogy": true}, {"formula": "MnS", "space_group": "F-43m", "share_of_atoms": 0.25, "formation_energy_eV_per_atom": -1.12, "structure_is_from": "the Materials Project"}, {"formula": "LiMnS2", "space_group": "Pnnm", "share_of_atoms": 0.25, "formation_energy_eV_per_atom": -1.166, "structure_is_from": "our own calculations"}], "energy_above_that_mixture_meV_per_atom": 35}, "structure": {"cell": {"a": 7.234, "c": 17.951}, "sites": [["Li", "3a", 0, 0, 0], ["Li", "9e", 0.5, 0, 0], ["Mn", "9d", 0.5, 0, 0.5], ["Ta", "3b", 0, 0, 0.5], ["S", "6c", 0, 0, 0.2398], ["S", "18h", 0.1604, 0.8396, 0.5794]], "relaxed_in": "r²SCAN", "before_relaxation": {"source": "a calculated one from the Alexandria database", "space_group": "R-3m", "cell": {"a": 7.211, "c": 17.966}, "sites": [["Li", "3a", 0, 0, 0], ["Li", "9e", 0.5, 0, 0], ["Mn", "9d", 0.5, 0, 0.5], ["Ta", "3b", 0, 0, 0.5], ["S", "6c", 0, 0, 0.2403], ["S", "18h", 0.1622, 0.8378, 0.5792]]}}, "notes_on_the_results": {"notes": ["Through its 6 S, Li1 shares edges with 6 Li and 6 Mn, and corners with 6 Ta. Through its 6 S, Li2 shares edges with 6 Li, 4 Mn and 2 Ta, and corners with 6 Mn. Through its 6 S, Mn shares edges with 6 Li, 4 Mn and 2 Ta, and corners with 6 Li. Through its 6 S, Ta shares edges with 6 Li and 6 Mn, and corners with 6 Li.", "The formation energy is relative to bcc Li, antiferromagnetic δ-Mn (lower in r²SCAN than its usual form), bcc Ta and orthorhombic S₈.", "The MnS in the mixture lies 45 meV per atom below its usual form, which is in space group Fm-3m (COD 9008675).", "The magnetic order is undecided, since the lowest states are too close to rank with confidence."]}, "run_times": {"relaxation_and_ground_state": ["The learned potential PET-OMat, first guess at the structure, which DFT may not use (16 atoms): 8 s on 4 vCPUs (AMD EPYC).", "r²SCAN single point (16 atoms, 50 k-points, spin-polarised): 24 s on 4 vCPUs (Intel Xeon).", "r²SCAN single point, 13 runs (spin-polarised): from 9 s (16 atoms, 6×6×6 k-mesh, light settings) to 2.1 min (32 atoms, 512 k-points) on 16 vCPUs, summing to 7.2 min.", "r²SCAN relaxation, 2 runs (spin-polarised): 24 s (16 atoms, 196 k-points, 6 steps) and 3.4 min (32 atoms, 512 k-points, 5 steps) on 16 vCPUs (Intel Xeon).", "r²SCAN single point with band energies (16 atoms, 1,024 k-points, bands at 239 k-points, spin-polarised): 90 s on 16 vCPUs (Intel Xeon).", "r²SCAN single point with density of states (16 atoms, 4×4×4 k-mesh, 8×8×8 k-mesh for the density of states, spin-polarised): 40 s on 16 vCPUs (Intel Xeon).", "r²SCAN+SOC single point with density of states (16 atoms, 4×4×4 k-mesh, 8×8×8 k-mesh for the density of states): 84 s on 16 vCPUs (Intel Xeon).", "Together these used 3.9 vCPU-hours."]}}